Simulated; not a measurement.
{"formula": "V6GaSn", "space_group": "Pm-3", "property": "Bader charges", "method": {"name": "r²SCAN, with Bader's analysis of the density", "program": "our DFT code", "known_error": "In our tests on over 100 crystals, our DFT code's and VASP's mean charges of an element differed by 0.01 e in the median, and by about 0.3 e at most, in perchlorates, where our DFT code's match a calculation with all the electrons."}, "notes": ["A Bader charge is not an oxidation state: in a salt it's usually smaller, and in an alloy it also counts how the atoms share the space.", "Our own script averages the atoms' charges, and gives any maximum of the density on a bond between two like atoms of a non-metal or metalloid to those atoms.", "Electrons between the atoms, as in an electride, count as an atom's unless the density has a maximum there.", "The values leave out spin–orbit coupling.", "The remaining notes are on the crystal's structure and ground state.", "r²SCAN can give a metal moments that are too large, or that the real one lacks, and can choose the wrong order."], "caution": "The crystal's structure or ground state is in some doubt; see the notes after the results.", "structure": {"cell": {"a": 4.927}, "sites": [["V", "6f", 0.2433, 0, 0.5], ["Ga", "1a", 0, 0, 0], ["Sn", "1b", 0.5, 0.5, 0.5]], "relaxed_in": "r²SCAN", "starting_structure": "a calculated one from the Materials Project"}, "values": {"mean_charges_e": {"V": 0.41, "Ga": -1.14, "Sn": -1.31}, "mean_basin_volumes_Å3": {"V": 13.1, "Ga": 18.6, "Sn": 22.6}}, "ground_state": {"method": "r²SCAN", "program": "our DFT code", "energy_above_hull_meV_per_atom": 35, "magnetic_order": "antiferromagnetic"}, "notes_on_the_results": {"notes": ["The remaining notes are on the crystal's structure and ground state.", "In its magnetic order, a distortion strains the crystal by up to 0.6% and shifts atoms by up to 0.05 Å, which is averaged out in the structure that is given."]}, "run_times": {"this_property": ["Our DFT code, r²SCAN single point with Bader charges (8 atoms, 686 k-points, spin-polarised): 51 s on 16 vCPUs (AMD EPYC)."]}}